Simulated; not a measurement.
{"formula": "Y2O3", "space_group": "Ia-3", "property": "point defect", "of": {"defect": "interstitial H"}, "method": {"name": "HSE06 supercell at one k-point, with the atoms relaxed from where r²SCAN left them after a search in PBEsol, and corrected for its size, with r²SCAN's changes of energy in a larger supercell of 160 atoms", "program": "VASP 6.6.1, with our DFT code for the band gap and the permittivities, and pydefect 0.10.1 for the correction", "known_error": "Hydrogen's levels were 0.09 eV from measured ones on average in eight semiconductors, though in wide gaps it came out deep where a shallow state is also seen; those tests had no larger supercell and no relaxation in the hybrid."}, "notes": ["Only its likeliest places were calculated, so a lower one may have been missed. Only the nearest neighbours are listed, so longer bonds may be left out.", "The remaining notes are on the crystal's structure and ground state.", "The gap in r²SCAN is typically 20 to 30% too narrow, by our tests."], "caution": "Some of these results are doubtful; see the notes after them.", "structure": {"cell": {"a": 10.61}, "sites": [["Y", "8a", 0, 0, 0], ["Y", "24d", 0.2826, 0, 0.25], ["O", "48e", 0.0983, 0.1408, 0.6299]], "relaxed_in": "r²SCAN", "starting_structure": "a measured one from the Crystallography Open Database"}, "values": {"host_band_gap_eV": 5.65, "stable_charges": [1, -1], "transition_levels": [{"charges": "+1/-1", "above_valence_band_eV": 3.48, "below_conduction_band_eV": 2.17}]}, "ground_state": {"method": "r²SCAN", "program": "our DFT code", "energy_above_hull_meV_per_atom": 0, "magnetic_order": "none"}, "notes_on_the_results": {"notes": ["Charges from +1 to −1 were calculated, in a supercell of 80 atoms whose images lie 10.6 Å apart. There, at one mean-value k-point, away from Γ, VASP relaxed 13 defect structures with PBEsol, and then, with r²SCAN, the best at each charge that the defect held. A relaxation stops, often at its first step in the second functional, once it is predicted to gain under 4 meV more in the first or 8 meV in the second, and that gain is counted. One that runs out of steps may have up to 50 meV left. The size correction (after Kumagai and Oba) uses a static permittivity of 12.8.", "VASP then relaxed the perfect cell and three of the defect's structures in HSE06, on the same lattice. The perfect cell's atoms moved by up to 0.01 Å, which gained 0.01 eV, and the defect's structures were given the same moves beforehand. The valence-band top is the perfect cell's highest level, moved by r²SCAN's step from its k-point to the true top, and the gap of 5.7 eV is HSE06's by our DFT code.", "With r²SCAN, VASP also relaxed the states that are stable or nearly so in a larger supercell, of 160 atoms whose images lie 15.0 Å apart, and corrected them likewise. That changed their energies by +0.01 eV at +1, 0.00 eV at 0 and −0.04 eV at −1. HSE06 wasn't run in that cell, and its energies at those charges are given the same changes.", "As the Fermi level rises through the gap, the defect's charge goes from +1 to −1. (+1/−1) lies 3.48 eV above the valence-band top and 2.17 eV below the conduction-band bottom. It takes more than one electron at once (negative U), and there the charge 0 lies 1.68 eV higher.", "Counting from the valence-band top, the study from r²SCAN's energies, in the same gap, has (+1/−1) at 3.38 eV.", "At a charge of +1, it has 1 O at 0.99 Å. At a charge of −1, it has 4 Y at 2.29 to 2.35 Å and 6 O at 2.51 to 2.61 Å.", "The defect's own relaxation in HSE06 gained 0.02 eV at +1, 0.02 eV at 0 and 0.00 eV at −1.", "From H₂ gas at 1000 K and 1 bar, whatever else that would form, H⁺ costs −2.10 eV with the Fermi level at the valence-band top.", "HSE06 often makes so wide a gap too narrow, by a few tenths of an eV or, in the widest, by over 2 eV, so levels may lie further from one edge or both than is given, and one just inside the true gap may be missed.", "The remaining notes are on the crystal's structure and ground state.", "Only estimates put some other structures of this formula higher, so one may still be lower. They rest partly on a stored DFT result in ABINIT's r²SCAN, shifted by a fit to the scale of our DFT code's r²SCAN, and partly on structures that a learned potential relaxed, and DFT didn't."]}, "run_times": {"this_property": ["Our DFT code, r²SCAN single point (40 atoms, 3×3×3 k-mesh): 11 s on 4 vCPUs (Intel Xeon 6975P-C).", "Our DFT code, HSE06 single point with band energies (40 atoms, 2×2×2 k-mesh, bands at 2 k-points): 1.7 min on 16 vCPUs (AMD EPYC).", "Our DFT code, r²SCAN single point with band energies (40 atoms, 32 k-points, bands at 4 k-points): 79 s on 4 vCPUs (AMD EPYC 7R43).", "Our DFT code, r²SCAN DFPT Γ-point phonons, permittivity and Born charges with their ground state (40 atoms, 3×3×3 k-mesh, further k-points of its own for the field's response): 6 s on one H100 GPU.", "pydefect, finite-size charge corrections, 17 runs: 2 s each on 4 vCPUs, summing to 34 s.", "Its runs, timed or not, include those on the perfect crystal, and the semilocal search for the defect's structures."]}}